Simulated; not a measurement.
{"formula": "Zr5Pd4Zn", "space_group": "P4/mmm", "property": "electric field gradients and quadrupole couplings", "method": {"name": "r²SCAN", "program": "our DFT code", "known_error": "In our tests on 74 crystals, 83 quadrupole couplings of various elements lay typically 10% from the measured ones, and within 25% four times in five, though small ones can be far off."}, "notes": ["The gradients are for atoms at rest. Vzz is the tensor's principal value of largest size. A coupling is the size of eQVzz/h, for the isotope's tabulated quadrupole moment Q (Stone, IAEA, INDC(NDS)-0833, 2021). A site's number counts its element's sites in the structure's order."], "caution": "Some of these results are doubtful; see the notes after them.", "structure": {"cell": {"a": 3.433, "c": 15.708}, "sites": [["Zr", "1a", 0, 0, 0], ["Zr", "2g", 0, 0, 0.1981], ["Zr", "2g", 0, 0, 0.4], ["Pd", "2h", 0.5, 0.5, 0.1015], ["Pd", "2h", 0.5, 0.5, 0.3027], ["Zn", "1d", 0.5, 0.5, 0.5]], "relaxed_in": "r²SCAN", "starting_structure": "a calculated one from the Alexandria database"}, "values": {"sites": {"Zr1": {"Vzz_1e21_V_per_m2": 1.07, "asymmetry": 0.0, "isotope": "91Zr", "quadrupole_coupling_size_MHz": 4.56, "highest_NQR_line_MHz": 1.37}, "Zr2": {"Vzz_1e21_V_per_m2": 0.69, "asymmetry": 0.0, "isotope": "91Zr", "quadrupole_coupling_size_MHz": 2.94, "highest_NQR_line_MHz": 0.881}, "Zr3": {"Vzz_1e21_V_per_m2": 0.41, "asymmetry": 0.0, "isotope": "91Zr", "quadrupole_coupling_size_MHz": 1.75, "highest_NQR_line_MHz": 0.524}, "Pd1": {"Vzz_1e21_V_per_m2": -1.8, "asymmetry": 0.0, "isotope": "105Pd", "quadrupole_coupling_size_MHz": 28.7, "highest_NQR_line_MHz": 8.62}, "Pd2": {"Vzz_1e21_V_per_m2": -5.93, "asymmetry": 0.0, "isotope": "105Pd", "quadrupole_coupling_size_MHz": 94.6, "highest_NQR_line_MHz": 28.4}, "Zn": {"Vzz_1e21_V_per_m2": 0.77, "asymmetry": 0.0, "Vzz_axis": "along c (towards a neighbouring Pd)", "isotope": "67Zn", "quadrupole_coupling_size_MHz": 2.26, "highest_NQR_line_MHz": 0.677}}}, "ground_state": {"method": "r²SCAN", "program": "our DFT code", "energy_above_hull_meV_per_atom": 82, "magnetic_order": "none"}, "notes_on_the_results": {"notes": ["At Zn, a coarser mesh of k-points changes the gradient by 9%.", "The gradient at Pd1 and Pd2 is what is left of large parts that cancel. In our repeats of gradients over 0.3 × 10²¹ V/m² that passed our other checks, our DFT code's and VASP's sizes differed by over a quarter at 3 of 36 sites of Pd and 12 of 55 of Pt.", "At Zr1, Zr2, Zr3, Pd1 and Pd2, a coarser mesh of k-points may change the gradient by up to a quarter, or by 0.04 × 10²¹ V/m² where it is small."]}, "run_times": {"this_property": ["Our DFT code, r²SCAN single point with electric field gradients (10 atoms, 2,166 k-points): 17 s on 16 vCPUs (AMD EPYC).", "Our DFT code, r²SCAN single point with electric field gradients (10 atoms, 1,014 k-points): 41 s on 4 vCPUs (AMD EPYC).", "Together these used 7.3 vCPU-minutes."]}}